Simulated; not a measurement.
{"formula": "La2ZnRuO6", "space_group": "P2_1/m", "property": "electric field gradients and quadrupole couplings", "method": {"name": "r²SCAN", "program": "dft", "known_error": "In our tests on 74 crystals, none a known magnet or with a U, 83 quadrupole couplings lay typically 10% from the measured ones, but small ones can be far off, and in four salts with nearly degenerate d orbitals Fe's Mössbauer splittings were mostly 1.6 to 3 times too large."}, "notes": ["The gradients are for atoms at rest. Vzz is the tensor's principal value of largest size. A coupling is the size of eQVzz/h, for the isotope's tabulated quadrupole moment Q (Stone, IAEA, INDC(NDS)-0833, 2021). A site's number counts its element's sites in the structure's order.", "The gradients are those of the magnetic state, whose order, uneven filling of the orbitals or slight distortion can give a site a gradient or an asymmetry that the structure's symmetry forbids. Where it makes a site's atoms differ, the largest is given. An NQR line leaves out the hyperfine field of that order, which would split it.", "The remaining notes are on the crystal's structure and ground state.", "r²SCAN can choose the wrong magnetic order, or give one to a crystal that really has none."], "caution": "The crystal's structure or ground state is in some doubt; see the notes after the results.", "values": {"sites": {"La1": {"Vzz_1e21_V_per_m2": -14.6, "asymmetry": 0.28, "Vzz_axis": "along c", "isotope": "139La", "quadrupole_coupling_size_MHz": 72.8, "highest_NQR_line_MHz": 15.5}, "La2": {"Vzz_1e21_V_per_m2": -6.39, "asymmetry": 0.07, "Vzz_axis": "towards a neighbouring O", "isotope": "139La", "quadrupole_coupling_size_MHz": 31.8, "highest_NQR_line_MHz": 6.82}, "La3": {"Vzz_1e21_V_per_m2": -16.6, "asymmetry": 0.11, "Vzz_axis": "at 50° to its shortest bond (to O)", "isotope": "139La", "quadrupole_coupling_size_MHz": 82.7, "highest_NQR_line_MHz": 17.7}, "La4": {"Vzz_1e21_V_per_m2": -13.1, "asymmetry": 0.12, "Vzz_axis": "at 37° to its shortest bond (to O)", "isotope": "139La", "quadrupole_coupling_size_MHz": 65.2, "highest_NQR_line_MHz": 13.9}, "Zn1": {"Vzz_1e21_V_per_m2": 8.1, "asymmetry": 0.14, "isotope": "67Zn", "quadrupole_coupling_size_MHz": 23.9, "highest_NQR_line_MHz": 7.14}, "Zn2": {"Vzz_1e21_V_per_m2": 8.63, "asymmetry": 0.06, "isotope": "67Zn", "quadrupole_coupling_size_MHz": 25.5, "highest_NQR_line_MHz": 7.63}, "Ru1": {"Vzz_1e21_V_per_m2": 7.08, "asymmetry": 0.12, "isotope": "101Ru", "quadrupole_coupling_size_MHz": 78.7, "highest_NQR_line_MHz": 23.6}, "Ru2": {"Vzz_1e21_V_per_m2": 8.26, "asymmetry": 0.59, "isotope": "101Ru", "quadrupole_coupling_size_MHz": 91.9, "highest_NQR_line_MHz": 26.0}, "O1": {"Vzz_1e21_V_per_m2": 9.16, "asymmetry": 0.27, "isotope": "17O", "quadrupole_coupling_size_MHz": 5.67, "highest_NQR_line_MHz": 1.68}, "O2": {"Vzz_1e21_V_per_m2": 9.67, "asymmetry": 0.35, "isotope": "17O", "quadrupole_coupling_size_MHz": 5.99, "highest_NQR_line_MHz": 1.76}, "O3": {"Vzz_1e21_V_per_m2": 4.0, "asymmetry": 0.32, "isotope": "17O", "quadrupole_coupling_size_MHz": 2.47, "highest_NQR_line_MHz": 0.728}, "O4": {"Vzz_1e21_V_per_m2": 3.79, "asymmetry": 0.42, "isotope": "17O", "quadrupole_coupling_size_MHz": 2.34, "highest_NQR_line_MHz": 0.681}, "O5": {"Vzz_1e21_V_per_m2": 4.86, "asymmetry": 0.28, "isotope": "17O", "quadrupole_coupling_size_MHz": 3.01, "highest_NQR_line_MHz": 0.889}, "O6": {"Vzz_1e21_V_per_m2": 9.75, "asymmetry": 0.31, "isotope": "17O", "quadrupole_coupling_size_MHz": 6.03, "highest_NQR_line_MHz": 1.78}, "O7": {"Vzz_1e21_V_per_m2": 3.5, "asymmetry": 0.56, "isotope": "17O", "quadrupole_coupling_size_MHz": 2.16, "highest_NQR_line_MHz": 0.616}, "O8": {"Vzz_1e21_V_per_m2": 5.0, "asymmetry": 0.26, "isotope": "17O", "quadrupole_coupling_size_MHz": 3.1, "highest_NQR_line_MHz": 0.917}}}, "structure": {"cell": {"a": 7.936, "b": 7.888, "c": 8.049, "beta": 91.41}, "sites": [["La", "2e", 0.2229, 0.25, 0.2525], ["La", "2e", 0.2294, 0.25, 0.7973], ["La", "2e", 0.7253, 0.25, 0.7843], ["La", "2e", 0.7286, 0.25, 0.264], ["Zn", "2a", 0, 0, 0], ["Zn", "2b", 0.5, 0, 0], ["Ru", "2c", 0, 0, 0.5], ["Ru", "2d", 0.5, 0, 0.5], ["O", "2e", 0.0705, 0.25, 0.5291], ["O", "2e", 0.4674, 0.25, 0.4335], ["O", "2e", 0.5509, 0.25, 0.0276], ["O", "2e", 0.9667, 0.25, 0.9559], ["O", "4f", 0.0416, 0.542, 0.7345], ["O", "4f", 0.2484, 0.5568, 0.456], ["O", "4f", 0.2513, 0.0455, 0.0412], ["O", "4f", 0.452, 0.0448, 0.7306]], "relaxed_in": "r²SCAN", "starting_structure": "a calculated one from the Open Quantum Materials Database"}, "ground_state": {"method": "r²SCAN", "program": "dft", "energy_above_hull_meV_per_atom": 28, "magnetic_order": "antiferromagnetic"}, "notes_on_the_results": {"notes": ["The remaining notes are on the crystal's structure and ground state.", "Without a U, the gap in r²SCAN of a compound with moments on an open d shell can be several times too narrow.", "The ground state leaves out spin–orbit coupling, which is strong on Ru, and can change or remove the moments, and with them the order and any gap."]}, "run_times": {"this_property": ["r²SCAN single point with electric field gradients (40 atoms, 90 k-points, spin-polarised): 4.2 min on 16 vCPUs (Intel Xeon)."]}}